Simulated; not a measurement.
{"formula": "Ti8MnGe2", "space_group": "Immm", "property": "magnetic moments under pressure", "method": {"name": "r²SCAN, from cells of slightly less and more volume with the shape and atoms relaxed, at 0 K", "program": "dft", "known_error": "In our tests of r²SCAN on three strongly magnetic metals, the net moment's fall with pressure was within 12% of the measured one in two of them, but three times too small in YFe₂, and in 29 crystals whose d ln m/d ln V was 1 or more, another meta-GGA found no magnetic order in half, and typically differed by a factor of two in the rest."}, "notes": ["The remaining notes are on the crystal's structure and ground state.", "r²SCAN can give a metal moments that are too large, or that the real one lacks, and can choose the wrong order."], "values": {"log_moment_slope_with_log_volume": 3.95, "hydrostatic_bulk_modulus_GPa": 122}, "structure": {"cell": {"a": 4.528, "b": 5.984, "c": 12.926}, "sites": [["Ti", "4g", 0, 0.2595, 0], ["Ti", "4i", 0, 0, 0.1768], ["Ti", "8l", 0, 0.2361, 0.3669], ["Mn", "2b", 0, 0.5, 0.5], ["Ge", "4j", 0.5, 0, 0.3137]], "relaxed_in": "r²SCAN", "starting_structure": "a calculated one from the Alexandria database"}, "ground_state": {"method": "r²SCAN", "program": "dft", "energy_above_hull_meV_per_atom": 80, "magnetic_order": "antiferromagnetic"}, "notes_on_the_results": {"notes": ["With 2% less and more volume (steps of 0.02 in ln V), and the shape and atoms relaxed, in the same magnetic order, the pressure changes by +2.54 and −2.35 GPa, which is a bulk modulus of 122 GPa. Each 1% of volume changes a by 0.29%, b by 0.37% and c by 0.34%.", "The integral of the spin density's size, which is 0.51 μB per atom, changes by −8.08% when squeezed and by +7.72% when stretched, so d ln m/d ln V is 3.95."]}, "run_times": {"this_property": ["r²SCAN relaxation in a fixed cell, 8 runs (22 atoms, 252 k-points, spin-polarised): from 52 s (3 steps) to 2.2 min (4 steps) on 16 vCPUs, summing to 13 min."]}}